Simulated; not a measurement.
{"formula": "InAl3Sb4", "space_group": "P-43m", "property": "point defect", "of": {"defect": "In vacancy"}, "method": {"name": "HSE06 supercell at one k-point, with the atoms held where r²SCAN+rVV10 left them after a search in PBEsol, and corrected for its size", "program": "VASP 6.6.1, with our DFT code for the band gap and the permittivities, and pydefect 0.10.1 for the correction", "known_error": "This sort of defect wasn't checked systematically, but donors' levels deeper than 0.1 eV were 0.3 eV from measured ones on average, and anion vacancies' 0.5 eV."}, "notes": ["At a charge of −1 or above, the vacancy's holes can bond the anions around it in many ways. So further starting structures brought those anions together, or moved one towards the empty site. The most promising new structures, if any, were also relaxed in r²SCAN+rVV10, and count where it finds them clearly lower. A still lower one isn't ruled out.", "The remaining notes are on the crystal's structure and ground state.", "Without spin–orbit coupling, a narrow gap in r²SCAN+rVV10 of a compound of Sb, Te, Hg or Tl can be too wide as well as too narrow.", "With spin–orbit coupling a gap in r²SCAN+rVV10 is usually too narrow, so it needn't be nearer the real one than the gap without."], "caution": "Some of these results are doubtful; see the notes after them.", "values": {"host_band_gap_eV": 1.51, "stable_charges": null, "transition_levels": [{"charges": "+3/0", "above_valence_band_eV": null, "below_conduction_band_eV": null}, {"charges": "0/-1", "above_valence_band_eV": null, "below_conduction_band_eV": null}, {"charges": "-1/-2", "above_valence_band_eV": 0.68, "below_conduction_band_eV": 0.83}, {"charges": "-2/-3", "above_valence_band_eV": 0.88, "below_conduction_band_eV": 0.63}]}, "structure": {"cell": {"a": 6.245}, "sites": [["In", "1a", 0, 0, 0], ["Al", "3c", 0, 0.5, 0.5], ["Sb", "4e", 0.2582, 0.2582, 0.2582]], "relaxed_in": "r²SCAN+rVV10", "starting_structure": "an ordered model of a disordered alloy, made by putting other elements into a structure from the Materials Project or the Crystallography Open Database and relaxing it with the learned potential PET-OMat"}, "ground_state": {"method": "r²SCAN+rVV10", "program": "our DFT code", "energy_above_hull_meV_per_atom": 6, "magnetic_order": "none"}, "notes_on_the_results": {"notes": ["Charges from +3 to −3 were calculated, in a supercell of 48 atoms whose images lie 10.8 Å apart. There, at one mean-value k-point, away from Γ, VASP relaxed about 32 defect structures with PBEsol, and then, with r²SCAN+rVV10, the best at each charge that the defect held. A relaxation stops, often at its first step in the second functional, once it is predicted to gain under 4 meV more in the first or 8 meV in the second, and that gain is counted. One that runs out of steps may have up to 50 meV left. The size correction (after Kumagai and Oba) uses a static permittivity of 12.5.", "VASP then ran HSE06 on seven of the defect's structures and on the perfect cell, with the atoms held. Those are the states that were stable in r²SCAN or might become so, and the hybrid hasn't tested any other charge. The valence-band top is the perfect cell's highest level, moved by r²SCAN's step from its k-point to the true top, and the gap of 1.5 eV is HSE06's by our DFT code. These values leave out spin–orbit coupling, which narrows the ground state's gap by 0.21 eV.", "The study in r²SCAN has these doubts. The closed shell at a charge of +1 came out unstable beside a stable open one, from whose structure it wasn't started. So a lower form or spin of it may have been missed, and its energy and levels aren't settled. The hybrid ran only on its structures, so a level beside a charge of +1 isn't settled here either.", "The level (−1/−2) lies 0.68 eV above the valence-band top and 0.83 eV below the conduction-band bottom. (−2/−3) lies 0.88 eV above the valence-band top and 0.63 eV below the conduction-band bottom.", "At a charge of −3, its 4 nearest Sb (at first 2.79 Å away) move about 0.4 Å inwards. At a charge of −2, with one unpaired electron and 70% of the atoms' spin on four Sb, its 4 nearest Sb (at first 2.79 Å away) move about 0.35 Å inwards. At a charge of −1, with two unpaired electrons and 62% of the atoms' spin on three Sb, its 4 nearest Sb (at first 2.79 Å away) move about 0.3 Å inwards. At a charge of 0, with three unpaired electrons and 71% of the atoms' spin on four Sb, its 4 nearest Sb (at first 2.79 Å away) move about 0.25 Å inwards. At a charge of +3, one Sb atom nearby moves 2.3 Å, into the empty site, and then has 3 Sb at 2.87 Å.", "Where this defect's charge is +3 or +2, an atom has left its site, or a carrier lies some way off, so the defect has no clear centre. The size correction's point charge is then put at whichever of several places, among the defect's parts, makes the correction largest. One point charge describes so extended a defect only roughly, so those energies and their levels are less sure.", "Each charge's spin was chosen at a k-point that splits degenerate levels, and in PBEsol unless another came close there, so a higher one may be the true one. At a charge of +3 it has in effect become Sb on In's site beside a vacancy of Sb. No barrier to that change was calculated, so a plain vacancy may persist, with other levels. Only the nearest neighbours are listed, so longer bonds may be left out.", "The charge −2 is stable by only 0.10 eV, which is within this method's error, so it may not be stable at all.", "Separate calculations, on this crystal or similar ones, suggest that, at a charge of +1 or −1, the vacancy may have a lower structure than this search found, in which an atom of another element has left its own site for the empty one. So the values that this is estimated to change most aren't given, and others may be off by some tenths of an eV. The other values and notes are for the structures that were found, which may persist behind a barrier that wasn't calculated."]}, "run_times": {"this_property": ["Our DFT code, r²SCAN single point, 2 runs (8 atoms): 6 s (54 k-points) and 9 s (256 k-points) on 4 vCPUs (AMD EPYC).", "Our DFT code, r²SCAN single point with band energies, 3 runs (8 atoms): from 7 s (54 k-points, bands at 19 k-points) to 7 s (5×5×5 k-mesh, bands at 4 k-points) on 4 vCPUs (AMD EPYC), summing to 21 s.", "Our DFT code, HSE06 single point (8 atoms, 54 k-points): 21 s on 16 vCPUs (AMD EPYC).", "Our DFT code, r²SCAN DFPT Γ-point phonons, permittivity and Born charges with their ground state (8 atoms, 5×5×5 k-mesh, 7×7×7 k-mesh for the density and further k-points of its own for the field's response): 38 s on 16 vCPUs (AMD EPYC).", "pydefect, finite-size charge corrections, 40 runs: 2 to 5 s each on 4 vCPUs, summing to 1.7 min.", "Its runs, timed or not, include those on the perfect crystal, and the semilocal search for the defect's structures."]}}